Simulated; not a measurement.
{"formula": "Ag3GaS3", "space_group": "P2_1/c", "property": "relaxed structure and formation energy", "method": {"name": "r²SCAN", "program": "dft", "known_error": "On compounds other than oxides and halides in our tests, it missed measured formation enthalpies by 0.06 eV per atom and volumes by 1.6% on average. Its competing phases and elements may have used any of our builds. Put on one zero, their energies agreed within 0.13 meV per atom in nine of ten, but about one magnetic run in fifty ended in another state."}, "notes": ["A learned potential took the relaxation's first steps, and DFT finished it. No distortion of lower symmetry was looked for, except any that an order of spins or orbitals brings, so the crystal may be unstable against one.", "The hull is built from a list of measured and predicted phases of these elements, in the same method. Most of those were relaxed by a learned potential and then loosely by DFT, which in a few left the potential's cell as it was.", "In our tests the cohesive energies of 22 transition metals missed by 0.4 eV per atom on average, and a compound carries its elements' errors in proportion.", "A label such as Ag1 counts that element's sites, in the structure's order.", "The formation energy is relative to fcc Ag, α-Ga and orthorhombic S₈.", "Our list of phases has no other structure of this formula, so none was compared.", "r²SCAN puts Cu's and Ag's filled d levels too high, so such a compound's gap is typically 0.6 to 1.1 eV too narrow, and can close."], "caution": "Some of these results are doubtful; see the notes after them.", "structure": {"cell": {"a": 6.451, "b": 6.618, "c": 13.505, "beta": 92.27}, "sites": [["Ag", "4e", 0.0391, 0.1109, 0.1936], ["Ag", "4e", 0.3164, 0.06, 0.917], ["Ag", "4e", 0.3461, 0.6831, 0.7988], ["Ga", "4e", 0.1509, 0.5973, 0.0789], ["S", "4e", 0.2099, 0.0579, 0.4296], ["S", "4e", 0.267, 0.0665, 0.72], ["S", "4e", 0.27, 0.5864, 0.5859]], "relaxed_in": "r²SCAN", "before_relaxation": {"source": "a calculated one from the Alexandria database", "space_group": "P2_1/c", "cell": {"a": 6.526, "b": 6.644, "c": 13.637, "beta": 91.59}, "sites": [["Ag", "4e", 0.0393, 0.1046, 0.1939], ["Ag", "4e", 0.3171, 0.0678, 0.9186], ["Ag", "4e", 0.3469, 0.688, 0.798], ["Ga", "4e", 0.1519, 0.5961, 0.0788], ["S", "4e", 0.2073, 0.0553, 0.4275], ["S", "4e", 0.2675, 0.0693, 0.7194], ["S", "4e", 0.2734, 0.5867, 0.5859]]}}, "values": {"formation_energy_eV_per_atom": -0.376, "energy_above_hull_meV_per_atom": 39, "cohesive_energy_eV_per_atom": 3.28, "band_gap_eV": 0.69, "gap_is_direct": false, "least_direct_gap_eV": 0.92, "density_g_per_cm3": 5.64, "volume_Å3_per_atom": 20.58, "magnetic_order": "none", "dimensions_of_bonding": 3, "is_polar": false, "nearest_neighbours_Å": {"Ga–S": 2.23, "Ag–S": 2.49}, "neighbours": {"Ag1": "4 S (1 at 2.49, 2 at 2.61 and 1 at 3.35 Å), 3 Ag (1 at 2.84, 1 at 2.92 and 1 at 3.08 Å) and 1 Ga at 3.35 Å [1 more S at 3.73 Å]", "Ag2": "4 S at 2.51 to 2.68 Å and 2 Ag at 2.92 and 2.97 Å [AgS₄, with angles of 92 to 154°]", "Ag3": "4 S at 2.56 to 2.97 Å and 3 Ag (1 at 2.84, 1 at 2.97 and 1 at 3.08 Å) [AgS₄, with angles of 79 to 140°]", "Ga": "4 S at 2.23 to 2.34 Å [GaS₄ tetrahedron, angles 96 to 117°]", "S1": "2 Ga at 2.31 and 2.34 Å and 3 Ag (1 at 2.56, 1 at 2.63 and 1 at 3.35 Å)", "S2": "1 Ga at 2.29 Å and 5 Ag at 2.61 to 2.79 Å", "S3": "1 Ga at 2.23 Å and 4 Ag at 2.49 to 2.97 Å"}, "shortest_distances_of_other_pairs_Å": {"Ga–Ga": 3.11}, "lowest_mixture_of_other_formulas": [{"formula": "AgGaS2", "space_group": "I-42d", "share_of_atoms": 0.571, "formation_energy_eV_per_atom": -0.634, "structure_is_from": "the Materials Project"}, {"formula": "Ag2S", "space_group": "Cmcm", "share_of_atoms": 0.429, "formation_energy_eV_per_atom": -0.125, "structure_is_from": "the Materials Project"}], "energy_above_that_mixture_meV_per_atom": 39}, "notes_on_the_results": {"notes": ["With a gap as narrow as this crystal's, r²SCAN can put the wrong valley lowest, as it does in Ge.", "Through their 4 S, Ag1 and Ag3 each share edges with 2 Ag and 1 Ga, and corners with 9 Ag (Ag–S–Ag 63 to 161°) and 3 Ga. Through its 4 S, Ag2 shares edges with 3 Ag, and corners with 6 Ag (Ag–S–Ag 66 to 161°) and 5 Ga. Through its 4 S, Ga shares edges with 2 Ag and 1 Ga, and corners with 11 Ag.", "No moments survive from a start with parallel spins.", "The band gap is indirect, from the zone-boundary point k = (0.5, 0, 0) to Γ. The least direct gap lies at Γ. Here k is in the reciprocal axes of the conventional cell."]}, "run_times": {"relaxation_and_ground_state": ["The learned potential PET-MAD, first guess at the structure, which DFT may not use (28 atoms): 13 s on 4 vCPUs (Intel Xeon).", "r²SCAN single point, 2 runs (28 atoms): 12 s (18 k-points, spin-polarised) and 16 s (64 k-points) on 16 vCPUs.", "r²SCAN relaxation (28 atoms, 40 k-points, 7 steps): 36 s on 16 vCPUs (AMD EPYC).", "r²SCAN single point with band energies, 2 runs (28 atoms, 40 k-points): 15 s (bands at 10 k-points) and 32 s (bands at 66 k-points) on 16 vCPUs (AMD EPYC).", "Together these used 30 vCPU-minutes."]}}